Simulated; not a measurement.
{"series": "Selective deposition: a molecule's loss from a layer of each inhibitor on bare Co(0001), by heat", "what_changes": "the inhibitor", "about": "These values are gathered from the members' own records, and the series may have further members that aren't given here. A pair of members is compared in the methods that have both. The methods disagree on it if two put it in opposite orders, each by more than any stated margin, and it's otherwise too close to tell if one is within that margin. Signs are counted likewise. A percentage is null where the mean size is within the margin. Agreement between methods doesn't show that they're right.", "quantities": [{"quantity": "the energy of the fastest reaction's top, from the reactants, in eV", "methods_and_checks": ["Each member is the first loss from one small, full layer, of a molecule from its better-held half (or of the nearest pairs, for a disulfide). A molecule's going back as it came is left out of the losses by heat. Which sorts were searched depends on what lies near those molecules, such as a proton of the face's, so a difference between members may be their packings' doing. A lower path, or another reaction altogether, may exist. Plane-wave PAW DFT on slabs in the DFT code. Learned potentials proposed the structures, r²SCAN+rVV10 converged them, and any other method is a single point on those. Energies have no zero-point terms. The fastest of the searched reactions is taken for each member, by transition-state theory at 250 °C and 10 Pa, so its sort can change along the series. No rate can exceed the gas's collisions with a site. A star marks what is bound to the surface, and an amorphous face is one small patch, whose sites may not be typical. A product can fall back until its by-product leaves, or until a further step uses it up, which is assumed to take a second. An H atom that splits off an arriving molecule on a metal is assumed not to return. This method's transition states missed our check against measurements: r²SCAN+rVV10 put 18 of 19, mostly of small molecules on silicon and metals, lower against the gas than experiments do, and was off by 0.38 eV on average (76% of their mean size, or 3.7 decades in a rate at 250 °C), and rev-vdW-DF2 by 0.30 eV (59%). A second check judged r²SCAN+rVV10's mean errors by pass marks that we fixed beforehand. Its measurements are mostly of small molecules, and its desorptions mostly of weakly bound ones, near 200 K. The 55 free-energy barriers to desorption from metals were 22% off, mostly too high, which passes, but is no better than guessing one value for all (rev-vdW-DF2 was 30% off, mostly too low, and misses). Without Au and Ag r²SCAN+rVV10's error is 32%, which would miss. The 31 on bare oxides and graphite were 18% off, which passes (rev-vdW-DF2 was 29% off, and misses). The 20 prefactors of desorption were 1.5 decades off, mostly too high, which only just passes, but is no better than guessing one value for all. The 16 free-energy barriers to a first reaction on metals were 26% off, mostly too low, which misses (rev-vdW-DF2 was 26% off, mostly too low, and misses). The 14 free-energy barriers to a layer's decomposition on metals were 51% off, mostly too high, which misses, and is no better than guessing one value for all (rev-vdW-DF2 was 50% off, and misses). The worst was four times too high, in a perfect layer that left its fragments no free site, and 3 more layers gave no value. The 10 chances that a precursor reacts at a collision were 4.2 decades off, too high in 8, which misses, and is no better than guessing one value for all (rev-vdW-DF2 was 4.0 decades off, too high in 8, and misses). About half of those references are our estimates from the dose that saturates a face, whereas the calculation is for its best site. The 12 chances that H₂ or CH₄ reacts at a collision with a metal were 1.6 decades off, too high in 12, which passes (rev-vdW-DF2 was 1.0 decades off, too high in 10, and passes). The 43 full layers' densities were 27% off, which misses. On metals the outcome was right for 42 of 43 molecules that react on heating, and 18 of 27 that leave whole, which misses. Another 5 of its slowest cases hadn't ended. No rate was checked for a precursor of Mo, Ru or Hf, on a native oxide, or for any precursor on a layer. These are calculated steps on ideal slabs, and no forecast of whether or where a film grows, even where the methods agree. A rule that we built on such steps called 22 of 50 published cases of selective deposition rightly (44%), where always saying “no selectivity” gets 25."], "members": [{"member": "AcOH [acetic acid]", "note": "C₂H₃O₂* → C₂H₃O* + O*. Its cell is the wider one. This scission counts as the fastest, as its top is crossed far more often than any other loss is completed. In C₂H₃O₂* → C₂H₃O* + O* nothing was followed to the gas. Its products lie where the path ended, which may be far above their lowest places. So the molecule may decompose nearly as fast as it crosses that top. An acid's layer on a metal may also decompose by C–H scission, which wasn't searched, and so may go far sooner than this.", "r²SCAN+rVV10": 1.26, "rev-vdW-DF2": 1.05, "optB88-vdW": 1.11}, {"member": "BuPO₃H₂ [butylphosphonic acid]", "note": "C₄H₁₀O₃P* → C₄H₁₀O₂P* + O*. Its cell is the wider one. In C₄H₁₀O₃P* → C₄H₁₀O₂P* + O* nothing was followed to the gas. Its products lie where the path ended, which may be far above their lowest places. So the molecule may decompose nearly as fast as it crosses that top. An acid's layer on a metal may also decompose by C–H scission, which wasn't searched, and so may go far sooner than this.", "r²SCAN+rVV10": 1.66, "rev-vdW-DF2": 1.45, "optB88-vdW": 1.56}, {"member": "BuSH [butanethiol]", "note": "C₄H₉S* → C₄H₉* + S*. Its cell is the wider one. This scission counts as the fastest, as its top is crossed far more often than any other loss is completed. In C₄H₉S* → C₄H₉* + S* nothing was followed to the gas. Its products lie where the path ended, which may be far above their lowest places. So the molecule may decompose nearly as fast as it crosses that top.", "r²SCAN+rVV10": 0.97, "rev-vdW-DF2": 0.92, "optB88-vdW": 0.9}, {"member": "EtOH [ethanol]", "note": "C₂H₅O* → C₂H₄O + H*. In r²SCAN+rVV10 its products lie 0.39 eV above that top, which can matter more to its rate. Its cell is the wider one. The layer is crowded, in that its weakest molecule gains 0.6 eV less than a lone one in r²SCAN+rVV10. Any one molecule's loss can relieve that, so a fast loss may only thin the layer. In C₂H₅O* → C₂H₅* + O* nothing was followed to the gas. Its products lie where the path ended, which may be far above their lowest places. So the molecule may decompose nearly as fast as it crosses that top.", "r²SCAN+rVV10": 0.97, "rev-vdW-DF2": 0.96, "optB88-vdW": 1.08}, {"member": "SiMe₂(NMe₂)₂ [bis(dimethylamino)dimethylsilane]", "note": "C₆H₁₇N₂Si* → CH₂* + C₅H₁₅N₂Si*. Its cell is the wider one. In C₆H₁₇N₂Si* → CH₂* + C₅H₁₅N₂Si* nothing was followed to the gas. Its products lie where the path ended, which may be far above their lowest places. So the molecule may decompose nearly as fast as it crosses that top. Only the scission of one of each molecule's Si–C bonds was searched. Its other bonds may part far sooner.", "r²SCAN+rVV10": 0.26, "rev-vdW-DF2": 0.13, "optB88-vdW": 0.23}, {"member": "SiMe₃(NMe₂) [(dimethylamino)trimethylsilane]", "note": "C₅H₁₄NSi* → CH₃* + C₄H₁₁NSi*. Its cell is the wider one. In C₅H₁₄NSi* → CH₃* + C₄H₁₁NSi* nothing was followed to the gas. Its products lie where the path ended, which may be far above their lowest places. So the molecule may decompose nearly as fast as it crosses that top. Only the scission of one of each molecule's Si–C bonds was searched. Its other bonds may part far sooner.", "r²SCAN+rVV10": 1.04, "rev-vdW-DF2": 0.93, "optB88-vdW": 1.03}, {"member": "butanal", "note": "C₄H₇O* → C₃H₇* + CO*. Its cell is the wider one. In C₄H₇O* → C₃H₇* + CO* nothing was followed to the gas. Its products lie where the path ended, which may be far above their lowest places. So the molecule may decompose nearly as fast as it crosses that top.", "r²SCAN+rVV10": 1.16, "rev-vdW-DF2": 0.81, "optB88-vdW": 0.86}], "agreement": {"margin": 0.03, "all methods": {"on_each_member's_sign": {"agree": 7, "disagree": 0}, "on_each_pair's_order": {"agree": 14, "disagree": 4, "too_close_to_tell": 3}}, "rev-vdW-DF2 against r²SCAN+rVV10": {"on_each_member's_sign": {"agree": 7, "disagree": 0}, "on_each_pair's_order": {"agree": 15, "disagree": 3, "too_close_to_tell": 3}, "mean_difference": -0.153, "mean_absolute_difference_as_percent_of_the_mean_size": 14.6, "mean_absolute_difference_in_changes_between_members_as_percent_of_their_mean_size": 29.0}, "optB88-vdW against r²SCAN+rVV10": {"on_each_member's_sign": {"agree": 7, "disagree": 0}, "on_each_pair's_order": {"agree": 15, "disagree": 4, "too_close_to_tell": 2}, "mean_difference": -0.0786, "mean_absolute_difference_as_percent_of_the_mean_size": 10.5, "mean_absolute_difference_in_changes_between_members_as_percent_of_their_mean_size": 31.8}}}]}